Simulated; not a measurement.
{"formula": "RbK2MnS4", "space_group": "I-42m", "property": "refractive index and optical absorption", "method": {"name": "r²SCAN+rVV10 by independent particles, moved to HSE06's gap, without excitons, local fields, phonons or spin–orbit coupling", "program": "dft", "known_error": "We have no test on magnets, and in our tests on 54 other crystals with direct gaps over 1.2 eV, it missed the refractive index measured below the gap by 3% on average."}, "notes": ["In a magnet one shift for all transitions is crude, and those within an ion's own shell, which colour many such crystals, are missing.", "The onsets share the error of HSE06's gap. In our tests on 44 magnetic insulators of 3d metals, HSE06 missed the measured gap, mostly an edge of absorption, by 0.7 eV on average, and was usually too wide.", "The remaining notes are on the crystal's structure and ground state.", "Without a U, the gap in r²SCAN+rVV10 of a compound with moments on an open d shell can be several times too narrow.", "r²SCAN+rVV10 can choose the wrong magnetic order, or give one to a crystal that really has none."], "values": {"refractive_index_at_long_wavelengths": 2.14, "electronic_permittivity": 4.56, "refractive_index_at_589_nm": 2.93, "refractive_index_at_589_nm_by_polarisation": {"across c": 3.11, "along c": 2.52}, "birefringence_at_long_wavelengths": 0.061, "birefringence_at_589_nm": 0.593, "abbe_number": null, "onset_of_direct_absorption_at_1_per_μm_eV": 2.08, "onset_above_band_gap_eV": 0.13, "onset_of_direct_absorption_at_10_per_μm_eV": 2.15, "direct_absorption_at_589_nm_per_μm": 4.2, "efficiency_of_an_ideal_solar_cell_0.5_μm_thick_by_direct_absorption_percent": 19.7}, "structure": {"cell": {"a": 7.735, "c": 8.155}, "sites": [["Rb", "2a", 0, 0, 0], ["K", "4d", 0, 0.5, 0.25], ["Mn", "2b", 0, 0, 0.5], ["S", "8i", 0.1607, 0.1607, 0.3573]], "relaxed_in": "r²SCAN+rVV10", "starting_structure": "a calculated one from the Alexandria database"}, "ground_state": {"method": "r²SCAN+rVV10", "program": "dft", "energy_above_hull_meV_per_atom": 144, "magnetic_order": "antiferromagnetic"}, "notes_on_the_results": {"notes": ["Every transition is moved up by 0.69 eV, which makes the least direct gap 2.02 eV, as in HSE06. The band gap in HSE06 is 1.94 eV, and without phonons nothing is absorbed between the two.", "The transition across r²SCAN+rVV10's least direct gap is forbidden or nearly so: its Kane energy 2|p|²/m is under 0.01 eV. No transition at that point up to 3.0 eV higher has a mean Kane energy of 1 eV.", "Some polarisation reaches 1 per μm at 2.07 eV, and at 2.28 eV all of them do, a spread of 0.21 eV. By axis, it is first reached at 2.07 eV across c and 2.28 eV along c.", "Up to 9 eV, the mean ε₂, smoothed by 0.1 eV, has 6 peaks, of which the lowest in energy and the most prominent are 3.1 at 2.5 eV, 4.4 at 3.3 eV, 3.8 at 4.0 eV and 5.6 at 5.2 eV.", "Light of 589 nm lies above the direct gap, so the index there is the real part of a complex one, which we haven't tested and which can change fast with the wavelength. The mean index doesn't rise from 656 nm to 486, where it is 2.46 and 2.29, so it has no Abbe number.", "Sunlight (AM1.5G) offers 15.9 mA/cm² above the band gap of 1.94 eV, of which a film 500 nm thick on a mirror, with no reflection at its front, absorbs 13.1 by direct transitions. With only the radiative loss of a perfect absorber with that gap, a film's efficiency would be 19.7%."]}, "run_times": {"this_property": ["HSE06 single point with band energies (16 atoms, 3×3×3 k-mesh, bands at 6 k-points, spin-polarised): 71 s on 16 vCPUs (Intel Xeon).", "r²SCAN+rVV10 single point with independent-particle optics (16 atoms, 96 k-points, 48-point k-mesh for the optics, 162 bands, k·p interpolation between the k-points, spin-polarised): 67 s on 16 vCPUs (Intel Xeon).", "r²SCAN+rVV10 single point with independent-particle optics (16 atoms, 96 k-points, 1 k-point for the optics, 36 empty bands, spin-polarised): 19 s on 16 vCPUs (AMD EPYC).", "Together these used 42 vCPU-minutes."]}}